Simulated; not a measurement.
{"material": "amorphous Ge₃₅Te₆₅", "family": "selector and phase-change alloys", "design": {"base": "Te", "second": "Ge", "second_percent": 35, "third": null, "third_percent": 0, "fourth": null, "fourth_percent": 0}, "nominal_atomic_percent": {"Ge": 35.0, "Te": 65.0}, "method": "One cell of this glass, which learned potentials quenched from the melt and DFT then relaxed. One cell's values scatter about the glass's. The melts were cooled under a load, which was chosen to bring six trial glasses near their measured densities. So fast a quench leaves more disorder than a real glass has, and the composition may really crystallise or unmix. VASP then calculated the cells in r²SCAN+rVV10 at one k-point, without spin. A cell counts as relaxed if no force is over 0.15 eV/Å. A learned potential proposes how the ions follow a strain or a field, and directions in which it slides are pinned. That can leave one cell's modulus a fifth too high. The moduli are Voigt's averages, an upper bound. Neighbours are counted within 0.4 Å of the sum of their covalent radii but not across four-membered rings, and their means are over the atoms. The mean bond length averages each kind of bond's median. The formation energy is from the elements' crystals and molecules, whose runs had their own cutoff and k-meshes, with no correction. The electrons' responses are plain r²SCAN's. The spectrum is of independent electrons on a finer mesh, with the empty bands raised by HSE06's shift. Tauc's line is fitted where α is 100,000 to 400,000 per cm. The index is at 1550 nm, from that spectrum alone. The index leaves out the defects' absorption, below the Tauc gap or under 0.25 eV in r²SCAN. A nearly gapless cell's index can be a fifth from the others'.", "check_against_measurements": {"summary": "Against measurements on chalcogenide films and glasses, this method's mean error, and its root-mean-square error in a change, were: density 3% low and 4% (32 cases, and 1 with no value); Young's modulus 14% low and 20% (32 cases); index 7% high and 11% (18 cases); dielectric constant κ 4% high and 24% (8 cases, and 2 with no value); Tauc gap 22% low and 29% (27 cases). Over amorphous materials of all sorts, they were 1% high and 2% for 50 bond lengths, and 1% high and 13% for 53 coordination numbers. Between like materials the Tauc gap did no better than predicting no change. There were too few cases to judge dielectric constant κ. No formation energy or thermal conductivity was compared.", "properties": {"density": {"bar": "met", "least_change_taken_as_resolved": "10%"}, "Young's modulus": {"bar": "missed, with an error in a change of 20%, against a bar of 13% and 44% for predicting no change", "least_change_taken_as_resolved": "22%"}, "refractive index": {"bar": "missed, with an error in a change of 11%, against a bar of 3.5% and 22% for predicting no change", "least_change_taken_as_resolved": "13%"}, "mean bond length": {"bar": "missed, with an error in a change of 2.7% among films, against a bar of 2% and 22% for predicting no change", "least_change_taken_as_resolved": "4%"}, "mean coordination number": {"bar": "missed, with an error in a change of 13% (15% among films), against a bar of 10% and 69% for predicting no change", "least_change_taken_as_resolved": "17%"}}, "failed": {"Tauc gap, between like materials": "an error in a change of 29%, against a bar of 9% and 24% for predicting no change"}}, "atoms_in_the_cell": {"Ge": 35, "Te": 65}, "density_g_per_cm3": 5.351, "youngs_modulus_gpa": 22.811, "mean_coordination": 2.74, "mean_bond_length_angstrom": 2.652, "formation_energy_ev_per_atom": 0.056, "static_dielectric_constant": 23.007, "refractive_index": 4.39, "tauc_gap_ev": 0.511, "bulk_modulus_gpa": 17.349, "shear_modulus_gpa": 8.905, "electronic_dielectric_constant": 14.652, "hse06_gap_between_levels_at_gamma_ev": 0.86, "failures": [], "structure_from_the_learned_potential": {"cubic_cell_side_angstrom": 14.791, "positions_angstrom": {"Ge": [[7.858, 1.266, 5.952], [7.575, 13.237, 9.028], [8.843, 7.351, 7.394], [10.417, 10.694, 7.335], [6.412, 4.688, 7.167], [4.228, 0.351, 14.189], [7.068, 10.518, 14.301], [2.734, 5.838, 8.333], [14.537, 3.21, 0.93], [14.045, 1.15, 4.039], [12.343, 4.072, 10.139], [2.863, 2.199, 3.053], [0.396, 5.211, 7.74], [13.479, 0.528, 10.074], [11.776, 12.289, 8.67], [13.716, 12.132, 3.614], [5.705, 12.556, 7.477], [5.901, 12.748, 11.425], [4.209, 7.912, 13.743], [9.359, 0.999, 2.045], [10.046, 5.719, 13.163], [11.382, 12.997, 12.321], [0.109, 8.479, 0.055], [3.692, 6.122, 12.094], [0.056, 2.755, 7.731], [0.347, 12.205, 10.538], [2.536, 9.566, 6.154], [7.36, 7.009, 1.042], [5.679, 8.394, 7.363], [12.414, 8.909, 14.762], [5.424, 1.054, 5.402], [11.117, 2.152, 13.561], [7.779, 0.071, 13.735], [6.253, 14.561, 1.211], [1.858, 3.183, 14.38]], "Te": [[2.807, 12.81, 10.328], [7.416, 2.343, 0.976], [10.193, 6.592, 4.234], [8.646, 9.285, 1.184], [11.272, 8.289, 7.776], [0.7, 0.732, 1.875], [9.125, 1.631, 12.043], [7.879, 2.593, 8.193], [6.972, 7.051, 9.247], [7.466, 5.868, 13.49], [14.025, 13.666, 12.368], [5.339, 4.258, 11.358], [2.303, 10.889, 2.445], [4.687, 3.503, 5.197], [4.42, 14.627, 3.314], [13.821, 6.164, 9.727], [11.554, 11.319, 0.477], [4.215, 14.727, 7.426], [1.315, 12.252, 4.676], [5.781, 0.672, 11.992], [1.207, 1.826, 9.824], [10.947, 4.227, 0.273], [14.18, 5.995, 14.459], [0.662, 4.482, 3.129], [3.922, 12.458, 13.372], [2.921, 7.662, 10.164], [0.187, 8.837, 7.585], [9.924, 4.926, 10.642], [8.451, 13.425, 2.357], [12.206, 14.102, 4.426], [11.678, 10.702, 10.779], [5.274, 11.675, 0.964], [4.152, 3.221, 0.8], [1.046, 1.172, 5.914], [12.248, 2.534, 8.002], [1.916, 0.946, 13.093], [7.378, 8.411, 5.408], [4.779, 7.336, 1.409], [5.006, 9.975, 4.21], [4.197, 10.436, 8.278], [0.848, 8.51, 2.604], [11.608, 0.501, 0.708], [8.297, 12.188, 12.724], [1.435, 4.935, 12.459], [9.77, 2.258, 4.354], [10.59, 14.245, 9.949], [12.573, 9.865, 4.234], [11.175, 7.992, 12.642], [12.331, 7.017, 1.743], [2.089, 9.456, 13.466], [14.301, 9.812, 11.168], [9.455, 4.968, 6.452], [8.4, 10.689, 8.962], [6.618, 12.116, 5.064], [3.74, 6.956, 6.192], [14.255, 12.909, 8.162], [13.285, 2.549, 12.109], [10.158, 11.045, 4.749], [8.847, 13.795, 6.633], [14.625, 6.806, 5.758], [8.175, 5.267, 2.818], [5.944, 9.256, 12.34], [4.273, 3.742, 8.779], [14.119, 12.185, 1.008], [12.982, 3.551, 4.049]]}}, "structure_relaxed_by_dft": {"cubic_cell_side_angstrom": 14.982, "positions_angstrom": {"Ge": [[7.818, 1.23, 6.113], [7.549, 13.23, 9.083], [9.154, 7.612, 7.43], [10.601, 10.908, 7.588], [6.73, 4.9, 7.11], [4.858, 0.035, 14.039], [7.268, 10.602, 14.53], [2.82, 5.854, 8.254], [14.675, 3.157, 0.961], [13.984, 1.015, 4.108], [12.59, 4.06, 10.266], [2.444, 2.169, 3.587], [0.451, 5.259, 7.679], [13.805, 0.625, 10.247], [11.918, 12.582, 8.907], [13.722, 12.343, 3.641], [5.673, 12.575, 7.577], [6.377, 12.816, 11.477], [4.446, 7.958, 13.689], [8.999, 1.396, 2.07], [10.305, 5.776, 13.274], [11.828, 13.416, 12.585], [0.286, 8.71, 14.973], [3.877, 6.131, 12.08], [0.04, 2.794, 7.74], [0.491, 12.381, 10.565], [2.583, 9.646, 6.213], [7.557, 6.974, 0.935], [5.854, 8.426, 7.345], [12.704, 8.973, 14.903], [5.349, 0.918, 5.585], [11.048, 2.29, 13.533], [8.324, 14.979, 14.24], [5.793, 0.309, 1.455], [1.997, 3.237, 14.817]], "Te": [[2.946, 12.935, 10.371], [6.79, 2.749, 1.234], [10.361, 6.57, 4.137], [8.866, 9.236, 1.154], [11.551, 8.553, 8.138], [0.532, 0.695, 1.967], [8.84, 1.736, 12.214], [7.878, 2.684, 8.267], [7.158, 6.941, 9.167], [7.712, 5.761, 13.62], [14.52, 13.949, 12.433], [5.441, 4.221, 11.351], [2.235, 11.461, 2.343], [4.569, 3.39, 5.408], [4.157, 14.788, 3.439], [14.084, 6.127, 9.755], [11.616, 11.298, 0.46], [4.064, 14.682, 7.566], [1.168, 12.502, 4.677], [5.956, 0.492, 11.662], [1.243, 1.981, 9.858], [11.268, 4.301, 0.201], [14.655, 6.155, 14.742], [0.388, 4.43, 3.267], [4.178, 12.52, 13.565], [2.866, 7.604, 10.17], [0.262, 8.939, 7.635], [10.163, 4.875, 10.774], [7.902, 13.999, 2.35], [12.113, 14.207, 4.532], [11.945, 11.058, 11.118], [5.288, 11.516, 0.986], [3.777, 3.724, 1.65], [0.8, 0.969, 6.031], [12.436, 2.496, 8.158], [2.418, 0.897, 13.766], [7.554, 8.503, 5.386], [4.99, 7.384, 1.177], [5.131, 10.054, 4.289], [4.314, 10.404, 8.397], [1.083, 8.948, 2.521], [10.903, 0.308, 0.34], [8.613, 12.43, 13.087], [1.671, 4.931, 12.777], [9.606, 2.34, 4.459], [10.755, 14.522, 10.266], [12.682, 10.056, 4.336], [11.447, 8.053, 12.771], [12.769, 7.152, 1.767], [2.299, 9.501, 13.418], [14.504, 10.032, 11.293], [9.96, 5.258, 6.536], [8.508, 10.745, 9.109], [6.673, 12.199, 5.206], [3.853, 7.073, 6.133], [14.389, 13.095, 8.264], [13.442, 2.522, 12.314], [10.266, 11.147, 4.982], [8.987, 14.042, 6.89], [14.888, 6.949, 5.74], [8.156, 5.316, 2.892], [6.325, 9.32, 12.457], [4.522, 3.827, 8.582], [13.989, 12.528, 0.992], [12.914, 3.399, 4.157]]}}, "run_times": ["melt and quench on a learned NEP in LAMMPS, and an anneal on PET-MAD-S 1.6, 6 runs (100 atoms): 810 to 1,390 s each on 4 vCPUs (AMD EPYC, Intel Xeon).", "r²SCAN+rVV10 relaxation in VASP, 6 runs (100 atoms): 586 to 3,121 s each on 16 vCPUs (AMD EPYC, Intel Xeon).", "r²SCAN response to a field in VASP, 3 runs (100 atoms): 1,587 to 6,678 s each on 16 vCPUs (AMD EPYC, Intel Xeon).", "r²SCAN+rVV10 force constants in VASP, 3 runs (100 atoms): 569 to 1,177 s each on 16 vCPUs (AMD EPYC, Intel Xeon).", "r²SCAN+rVV10 elastic constants in VASP, 6 runs (100 atoms): 760 to 1,649 s each on 16 vCPUs (AMD EPYC, Intel Xeon).", "HSE06 levels in VASP, 4 runs (100 atoms): 173 to 236 s each on 16 vCPUs (AMD EPYC, Intel Xeon).", "r²SCAN optical spectrum in VASP, 4 runs (100 atoms): 423 to 481 s each on 16 vCPUs (AMD EPYC, Intel Xeon).", "r²SCAN response to a field in VASP, with no result: 64 s on 16 vCPUs (Intel Xeon)."]}